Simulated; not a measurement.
{"step": "H2O* + Cl* → HCl* + OH*", "covered_by": "Cl*, 8 in the cell, or 7.2 a nm²", "face": "Mo(321)", "about": "Part of a network of reactions for the thermal atomic layer deposition of Mo on itself. The slab was cut from the crystal at rev-vdW-DF2's lattice (a = 3.149 Å), and is 8.2 Å thick, with its lowest 45% of atoms held. It has narrow (110) terraces, between close-packed steps. In rev-vdW-DF2's tests of this slab with Cl, CO and an adatom, a finer k-mesh than the energies' moved an energy of adsorption by up to 0.02 eV (0.9%), a wider cell (where the site was the same) by 0.010 eV (0.5%), and more held layers by 0.007 eV (0.4%), where the percentages are of those energies' mean size.", "method": "Plane-wave PAW DFT in our DFT code. rev-vdW-DF2 made the structures and vibrations, from starts that learned potentials proposed, and r²SCAN+rVV10, optB88-vdW and RPBE are single points on those structures. optB88-vdW is close kin to rev-vdW-DF2, so their agreement shows little. RPBE has no dispersion, so it binds large fragments too weakly, to the slab and to each other. A star marks what is adsorbed. Energies are electronic, with no zero-point energy unless they say so. PET-MAD ran with D3 dispersion. The slab is Mo66, with its lowest 30 atoms held, in a cell of 1.11 nm² by 25 Å, with a dipole correction. Its k-mesh is 2×2 shifted for structures and 3×3 for energies, which are extrapolated from a Gaussian smearing of 0.2 eV. Each energy had a search for lower electronic states. rev-vdW-DF2's also tested for a magnet, and the other methods have spin only where it found one. In a bond or a structure the slab's atoms are marked (s) and the layer's (l), and z is from the slab's highest atom under the layer alone. Atoms count as bonded within 1.22 times the sum of their covalent radii plus 0.1 Å, and hollows of different stacking aren't told apart. Wavenumbers are with the slab held still, so by the reduced mass the stretch of a bond to one of its atoms is too low, by up to about half where that atom is much the lighter. The layer is held still too, so the stretch of a heavy atom's bond to one of its light atoms can be several times too low. The layer's copies are spectators, and whatever the equation names is added to them. Every structure has that same count, which stay whole on the slab but are arranged anew, and its energy is taken against the layer alone, as its own search arranged it, which needn't be the lowest way. What is added can squeeze the spectators into the rest of a small cell, which can cost more than on a wide face at this coverage. Only a metal atom that is added, bare or in a complex, may bond to spectators, and not if one of its ligands is their like. Any other bond to one counts as another species, and so as another step. Whether such a layer would form, or last at a process's temperature, isn't tested here. Each reactant and product is at its lowest found, in a cell of its own with the whole layer.", "the_layer_alone_in_rev-vdW-DF2": {"copies_by_their_bonds": {"Cl to 2 Mo": 5, "Cl to 3 Mo": 3}}, "search": "The learned potential PET-MAD began 18 scans and 40 guesses with the bonds half made, tried tops in 64 further arrangements of the spectators, and refined the lowest. DFT tried 2 of its lowest paths, and a lower one may exist. Moves between sites, of the spectators too, are taken to be faster than the step.", "known_errors": ["Against 15 barriers of small molecules on Ru, Rh, Ir and NiAl, derived from measurements (three are those of functionals that match molecular beams, one of them RPBE), the mean absolute error was 0.41 eV (46% of the mean size) in rev-vdW-DF2, 0.50 (55%) in r²SCAN+rVV10, 0.35 (39%) in optB88-vdW and 0.16 (18%) in RPBE. On average rev-vdW-DF2 put the 7 from the gas 0.56 eV (77%) too low, the 5 splittings on the surface 0.29 eV (31%) too low and the 3 recombinations 0.28 eV (22%) too high. In rev-vdW-DF2, 29 differences between them of over 0.2 eV (0.87 on average) were 58% off, and 86% had the right sign. So rev-vdW-DF2 missed our pass mark (0.2 eV and 25%, with differences under 50% off and 85% right in sign). RPBE met it. Trends between faces are barely tested. No measured case had a halogen, a precursor or a large ligand, or was on Mo or a silicide.", "That check is of clean faces. Among spectators only two values were checked, water's binding among O on Ru and CO's barrier to burning among O on Rh (with 0.44 of a layer, against the measured 0.5), and the mean absolute error was 0.18 eV (20% of the mean size) in rev-vdW-DF2, 0.33 (37%) in r²SCAN+rVV10, 0.18 (21%) in optB88-vdW and 0.27 (30%) in RPBE. These are too few for a pass.", "A lower arrangement may exist. A fragment that is no step's reactant has seldom had such a start.", "Of 161 random states and tops on covered faces, a search twice as long from another seed found one lower by over 0.1 eV for 29 (18%), by 1.12 eV at most, and only a higher one for 25. It found one for 1 of the 2 that had none.", "In 14 random cases with no spin in the narrower cells, VASP's r²SCAN+rVV10 gave the saddles' heights over their two ends within 0.008 eV of this program's on average (1.0% of their mean size), and 0.04 eV at worst."], "outcome": "The top is a saddle that was converged on DFT's forces, with a negative curvature along its mode. DFT relaxations from its two sides gave the structures before and after it. Those could stop at 0.05 eV/Å, so either may be a shelf and no true minimum.", "top_above_the_reactants_eV": {"covered": {"rev-vdW-DF2": 0.84, "r²SCAN+rVV10": 0.91, "optB88-vdW": 0.81, "RPBE": 0.86, "range": "0.10 eV, 12% of their mean size (0.10 eV without RPBE)"}, "clean": {"rev-vdW-DF2": 1.06, "r²SCAN+rVV10": 1.1, "optB88-vdW": 1.05, "RPBE": 1.09}}, "top_above_the_products_eV": {"covered": {"rev-vdW-DF2": 0.1, "r²SCAN+rVV10": 0.06, "optB88-vdW": 0.15, "RPBE": 0.45, "range": "0.39 eV, 205% of their mean size (0.09 eV without RPBE)"}, "clean": {"rev-vdW-DF2": 0.0, "r²SCAN+rVV10": 0.0, "optB88-vdW": 0.0, "RPBE": -0.03}}, "reaction_energy_eV": {"covered": {"rev-vdW-DF2": 0.74, "r²SCAN+rVV10": 0.86, "optB88-vdW": 0.66, "RPBE": 0.41, "range": "0.45 eV, 67% of their mean size (0.20 eV without RPBE)", "signs": "agree"}, "clean": {"rev-vdW-DF2": 1.06, "r²SCAN+rVV10": 1.09, "optB88-vdW": 1.05, "RPBE": 1.12}}, "rise_of_the_top_from_the_clean_face_eV": {"rev-vdW-DF2": 0.7, "r²SCAN+rVV10": 0.72, "optB88-vdW": 0.71, "RPBE": 1.18, "range": "0.48 eV, 58% of their mean size (0.02 eV without RPBE)", "signs": "agree"}, "rates": {"about": "By transition-state theory, at kT/h over the highest in free energy of the top and the two sides, with no tunnelling, diffusion or count of equivalent paths. Where two fragments meet, a constant is per site, and is to be multiplied by both coverages. The adsorbate's atoms vibrate harmonically on a rigid slab, with imaginary modes and those under 50 cm⁻¹ raised to that, which understates the entropy of what is loosely bound. They leave out the layer's own vibrations and the entropy of its arrangements.", "°C": [200, 300, 400], "forward": {"rev-vdW-DF2_zero_point_change_to_the_top_eV": -0.11, "rev-vdW-DF2_prefactor_over_the_top_at_300_°C_per_s": "2.6e+12", "log10_rate_constant_per_s": {"rev-vdW-DF2": [4.6, 6.0, 6.9], "r²SCAN+rVV10": [3.8, 5.3, 6.4], "optB88-vdW": [4.9, 6.2, 7.2], "RPBE": [4.4, 5.8, 6.8], "range": [1.1, 0.9, 0.8], "range_without_RPBE": [1.1, 0.9, 0.8]}}, "backward": {"rev-vdW-DF2_zero_point_change_to_the_top_eV": -0.01, "rev-vdW-DF2_prefactor_over_the_top_at_300_°C_per_s": "1.2e+11", "log10_rate_constant_per_s": {"rev-vdW-DF2": [10.2, 10.3, 10.4], "r²SCAN+rVV10": [10.7, 10.7, 10.7], "optB88-vdW": [9.7, 9.9, 10.0], "RPBE": [6.5, 7.2, 7.8], "range": [4.2, 3.5, 2.9], "range_without_RPBE": [1.0, 0.8, 0.7]}}}, "in_rev-vdW-DF2": {"apart": {"H2O*": "O to 2 Mo", "Cl*": "Cl to 2 Mo", "HCl*": "it lies clear of the slab", "OH*": "O to 2 Mo"}, "along_the_path": {"before": {"eV_against_the_top_on_the_structures_mesh": -0.26, "parting_O1–H2_Å": 1.01, "forming_H2–Cl4_Å": 1.96, "bonded": "O to 2 Mo; Cl to 2 Mo"}, "top": {"eV_against_the_top_on_the_structures_mesh": 0.0, "parting_O1–H2_Å": 1.33, "forming_H2–Cl4_Å": 1.45, "bonded": "O to 2 Mo"}, "after": {"eV_against_the_top_on_the_structures_mesh": -0.16, "parting_O1–H2_Å": 1.82, "forming_H2–Cl4_Å": 1.31, "bonded": "O to 2 Mo"}}, "at_the_top": {"bonds_to_the_slab_Å": {"O1–Mo(s)": [2.15, 2.17]}, "own_bonds_Å": {"O1–H3": 0.98, "H2–Cl4": 1.45}, "bader_charge_e": -0.59, "bader_charges_e": {"O1": -1.15, "H2": 0.47, "H3": 0.58, "Cl4": -0.5}, "work_function_eV": {"the_layer_alone": 5.08, "with_it": 4.92}, "wavenumbers_cm-1": "210i 79 121 162 327 428 638 666 860 979 1236 3576", "to_the_nearest_spectators_Å": ["O1–Cl(l) 2.95", "O1–Cl(l) 2.97", "Cl4–Cl(l) 3.22"], "structure_Å": "O1 0.00 0.00 1.59; H2 -0.56 -1.13 2.01; H3 0.45 0.52 2.29; Cl4 -1.09 -2.48 2.01; Mo(s) -0.90 1.03 -0.06; Mo(s) 1.09 -0.86 -0.07; Cl(l) -1.23 2.68 1.72; Cl(l) 2.78 -1.04 1.71; Cl(l) 0.19 -5.10 0.66"}}, "notes": ["HCl* is bound differently on the clean face (Cl to 2 Mo), so the two faces' values are of unlike states."], "doubts": ["Some of these results are doubtful; see the notes after them."], "notes_on_the_results": {"doubts": ["In rev-vdW-DF2 3 of 4 starts of HCl* on the clean face didn't stay as they were. The lowest of those became Cl* + H*, 2.75 eV below the given state, which may be short-lived."]}, "run_times": ["a search for a fragment's layers with the learned potential PET-MAD (84 atoms): 1,745 s on 16 vCPUs (AMD EPYC).", "anneals by molecular dynamics, and relaxations with a learned potential, and not DFT (74 atoms): 164 s on one shared H100.", "relaxations with a learned potential, and not DFT (74 atoms): 1 s on one shared H100.", "rev-vdW-DF2 relaxation of a slab in our DFT code, 5 runs (74 atoms): 88 to 189 s each on 16 vCPUs (AMD EPYC, Intel Xeon).", "rev-vdW-DF2 single point on a slab in our DFT code, with a search for lower electronic states, 3 runs (74 to 78 atoms): 23 to 435 s each on 16 vCPUs (AMD EPYC).", "a search for a fragment's poses with the learned potential PET-MAD (69 atoms): 110 s on 16 vCPUs (AMD EPYC).", "a search for a step's saddles with the learned potential PET-MAD, 2 runs (70 to 78 atoms): 847 to 1,558 s each on 16 vCPUs (AMD EPYC, Intel Xeon).", "a search for a fragment's poses among spectators with the learned potential PET-MAD (77 atoms): 490 s on 16 vCPUs (Intel Xeon).", "rev-vdW-DF2 search for a saddle and its ends in our DFT code, with the learned potential PET-MAD choosing the steps (78 atoms): 737 s on 16 vCPUs (Intel Xeon).", "r²SCAN+rVV10 single point on a slab in our DFT code, with a search for lower electronic states, 2 runs (74 to 78 atoms): 201 to 261 s each on 16 vCPUs (AMD EPYC, Intel Xeon).", "optB88-vdW single point on a slab in our DFT code, with a search for lower electronic states, 2 runs (74 to 78 atoms): 78 to 82 s each on 16 vCPUs (AMD EPYC).", "RPBE single point on a slab in our DFT code, with a search for lower electronic states, 2 runs (74 to 78 atoms): 39 to 65 s each on 16 vCPUs (AMD EPYC).", "rev-vdW-DF2 force constants of an adsorbate by finite differences in our DFT code (78 atoms): 435 s on 16 vCPUs (AMD EPYC)."]}